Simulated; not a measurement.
{"formula": "KSrBeCl5", "space_group": "C2/c", "property": "Bader charges", "method": {"name": "r²SCAN+rVV10, with Bader's analysis of the density", "program": "our DFT code", "known_error": "In our tests on over 100 crystals, our DFT code's and VASP's mean charges of an element differed by 0.01 e in the median, and by about 0.3 e at most, in perchlorates, where our DFT code's match a calculation with all the electrons."}, "notes": ["A Bader charge is not an oxidation state: in a salt it's usually smaller, and in an alloy it also counts how the atoms share the space.", "Our own script averages the atoms' charges, and gives any maximum of the density on a bond between two like atoms of a non-metal or metalloid to those atoms.", "The remaining notes are on the crystal's structure and ground state.", "The gap of a halide in r²SCAN+rVV10 is typically 25 to 35% too narrow, by our tests."], "structure": {"cell": {"a": 8.732, "b": 11.717, "c": 9.688, "beta": 112.86}, "sites": [["K", "4e", 0, 0.3624, 0.25], ["Sr", "4a", 0, 0, 0], ["Be", "4e", 0, 0.6878, 0.25], ["Cl", "4e", 0, 0.1106, 0.25], ["Cl", "8f", 0.1274, 0.2132, 0.6581], ["Cl", "8f", 0.1567, 0.4139, 0.9184]], "relaxed_in": "r²SCAN+rVV10", "starting_structure": "a calculated one from the Alexandria database"}, "values": {"mean_charges_e": {"K": 0.88, "Sr": 1.63, "Be": 1.73, "Cl": -0.85}, "mean_basin_volumes_Å3": {"K": 22.8, "Sr": 18.8, "Be": 1.9, "Cl": 36.0}}, "ground_state": {"method": "r²SCAN+rVV10", "program": "our DFT code", "energy_above_hull_meV_per_atom": 77, "magnetic_order": "none"}, "notes_on_the_results": {"notes": ["The basins leave out 2% of the cell, where the density is under 0.001 electrons per bohr³."]}, "run_times": {"this_property": ["Our DFT code, r²SCAN+rVV10 single point with Bader charges (16 atoms, 100 k-points): 14 s on 16 vCPUs (Intel Xeon)."]}}